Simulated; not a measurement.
{"formula": "In2SnO5", "space_group": "Cmcm", "property": "point defect", "of": {"defect": "Sn on In's site"}, "method": {"name": "DD-RSH-CAM supercell at one k-point, with the atoms held where r²SCAN left them after a search in PBEsol, and corrected for its size", "program": "VASP 6.6.1, with our DFT code for the band gap and the permittivities, and pydefect 0.10.1 for the correction"}, "notes": ["Charges from +1 to −1 were calculated, in a supercell of 80 atoms whose images lie 10.5 Å apart. There, at one mean-value k-point, away from Γ, VASP relaxed ten defect structures with PBEsol, and then, with r²SCAN, the best at each charge that the defect held. A relaxation stops, often at its first step in the second functional, once it is predicted to gain under 4 meV more in the first or 8 meV in the second, and that gain is counted. One that runs out of steps may have up to 50 meV left. The size correction (after Kumagai and Oba) uses a static permittivity of 8.4 to 12.8 by axis.", "Only the nearest neighbours are listed, so longer bonds may be left out.", "The remaining notes are on the crystal's structure and ground state.", "The gap of an oxide of Zn, Cd, In or tetravalent Sn in r²SCAN is often half the real one."], "caution": "Some of these results are doubtful; see the notes after them.", "structure": {"cell": {"a": 4.019, "b": 10.726, "c": 10.5}, "sites": [["Sn", "4c", 0, 0.182, 0.25], ["In", "8f", 0, 0.1379, 0.5668], ["O", "4c", 0, 0.7451, 0.25], ["O", "8f", 0, 0.0503, 0.1158], ["O", "8f", 0, 0.2995, 0.0866]], "relaxed_in": "r²SCAN", "starting_structure": "a guess, made by putting other elements into a known structure and scaling its cell"}, "values": {"host_band_gap_eV": 4.25, "stable_charges": [1, 0], "transition_levels": [{"charges": "+1/0", "above_valence_band_eV": 4.22, "below_conduction_band_eV": 0.03, "kind": "shallow donor"}]}, "ground_state": {"method": "r²SCAN", "program": "our DFT code", "energy_above_hull_meV_per_atom": 58, "magnetic_order": "none"}, "notes_on_the_results": {"notes": ["VASP then ran DD-RSH-CAM on two of the defect's structures and on the perfect cell, with the atoms held. Those are the states that were stable in r²SCAN or might become so, and the hybrid hasn't tested any other charge. The valence-band top is the perfect cell's highest level, moved by r²SCAN's step from its k-point to the true top, and the gap of 4.2 eV is DD-RSH-CAM's by our DFT code. These values leave out spin–orbit coupling, which hardly changes the ground state's gap. DD-RSH-CAM's share of exact exchange falls from 100% at short range to 26% at long range, which is the inverse of the crystal's electronic permittivity, and is half way between at 0.4 Å.", "As the Fermi level rises through the gap, the defect's charge goes from +1 to 0. (+1/0) is shallow: no deeper state of its electron was found, and a hydrogen-like model with a calculated band mass of 0.24 free-electron masses binds it by roughly 0.031 eV. No negative state was found to be stable in the gap.", "Counting from the valence-band top, the study from r²SCAN's energies, in HSE06's gap of 2.9 eV, has (+1/0) shallow, about 0.031 eV from the conduction-band bottom by a hydrogen-like model.", "At a charge of +1, it has 6 O at 2.03 to 2.24 Å, where In had 6 O at 2.08 to 2.37 Å.", "In DD-RSH-CAM some of the charge is in a band at a charge of 0, so that state is left out.", "At a charge of −1 the extra electrons spread widely from each of the search's usual starting structures that settled in PBEsol, whose conduction band lies too low. So four distorted starting structures were relaxed again at a k-point where that band lies 1.27 eV higher. None gave a settled structure with those electrons localised in the gap. A DX centre isn't ruled out.", "These further numbers aren't settled. A state at a charge of 0 isn't counted, since some of the charge is in a band. If it is counted, then by DD-RSH-CAM's own states, at +1 and 0, (+1/0) lies 0.22 eV inside the conduction band. The energy of so spread an electron depends on the cell. At its one k-point, the perfect crystal's lowest empty level lies 0.89 eV above the conduction-band bottom, and the electron gains up to 0.44 eV by exchange with itself.", "A shallow level's depth isn't the hybrid's own, since the model takes its mass and permittivity from the study in r²SCAN. In our tests on nine oxides of Zn, Cd or main-group metals, DD-RSH-CAM's gap was always wider than the measured one, by 0.7 eV on average. So this gap may be too wide, and levels may lie nearer one edge or both than is given."], "on_the_method": {"known_error": "This sort of defect wasn't checked systematically, but donors' levels deeper than 0.1 eV were 0.4 eV from measured ones on average, and anion vacancies' 0.2 eV."}}, "run_times": {"this_property": ["Our DFT code, r²SCAN DFPT permittivity and Born charges with their ground state (16 atoms, 80 k-points, further k-points of its own for the field's response): 47 s on 16 vCPUs (AMD EPYC).", "Our DFT code, RPA@r²SCAN dielectric matrix at one q-point with its ground state (16 atoms, 3 k-points, 944 empty bands, 150 eV screening cutoff): 15 s on 16 vCPUs (AMD EPYC).", "Our DFT code, DD-RSH-CAM single point (16 atoms, 81 k-points): 79 s on 16 vCPUs (AMD EPYC).", "Our DFT code, DD-RSH-CAM's screened stand-in single point with band energies (16 atoms, 81 k-points, bands at 3 k-points): 2.1 min on 16 vCPUs (AMD EPYC).", "Our DFT code, r²SCAN single point (16 atoms, 48 k-points): 8 s on 4 vCPUs (AMD EPYC).", "Our DFT code, HSE06 single point with band energies (16 atoms, 81 k-points, bands at 3 k-points): 2.0 min on 16 vCPUs (AMD EPYC).", "Our DFT code, r²SCAN single point with band energies (16 atoms, 96 k-points, bands at 4 k-points): 9 s on 4 vCPUs (AMD EPYC).", "Our DFT code, r²SCAN DFPT Γ-point phonons, permittivity and Born charges with their ground state (16 atoms, 80 k-points, further k-points of its own for the field's response): 72 s on 16 vCPUs (AMD EPYC).", "pydefect, finite-size charge corrections, 11 runs: 2 to 3 s each on 4 vCPUs (AMD EPYC), summing to 24 s.", "Its runs, timed or not, include those on the perfect crystal, and the semilocal search for the defect's structures."]}}